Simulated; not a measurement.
{"material": "amorphous SiO₂/largely crystalline HfO₂ with an oxide layer of 75% Ti and 25% Ga", "family": "dipole layers between amorphous silica and largely crystalline hafnia", "design": {"dopant": "Ga", "codopant": "Ti", "share": 75}, "added_cations_1e14_per_cm2": {"Ga": 1.81, "Ti": 5.44}, "method": "Learned potentials made this structure. NEP89 quenched the two films, and PET-MAD relaxed them, and then, with every mass set to 25 u, melted the middle of the stack at 5000 K, held it at 3200 K for 4.5 ps, cooled it to 1400 K in 9 ps and then to 100 K, and relaxed it. r²SCAN at 500 eV (PAW, Γ point, dipole correction) then relaxed it for up to 12 steps, towards 0.12 eV/Å. Atoms tagged 0 stayed where the potentials put them, and those tagged 2 moved as one body. The undoped stacks' and crystalline oxides' values were calculated beforehand in the DFT code, with the same PAW files. A threshold shift is the vacuum step of a blank, which is the same stack with a layer of HfO₂, less this stack's.", "check_against_measurements": "This method missed its check: for six elements, differences between mean shifts were 0.32 V off, where 0.25 was allowed and predicting no change gives 0.44. That supports a large change's direction, and not its size. The other quantities are unchecked. No measured shift was compared for Ga. Measured with Ti alone, in other stacks: about +0.25 V for 1 nm of its oxide (Maeng et al., Applied Physics Letters 96, 082905, 2010).", "limits": "There is no silicon channel, gate metal or fixed charge, and the layer was put at the interface by hand. The potentials have no explicit long-range electrostatics. PET-MAD's energies favour large dipoles more than r²SCAN's do, so it probably exaggerates differences between layers. The slab's free faces can set its gap. The melt's height is fixed by an assumed volume for each oxide, which the added thickness mostly repeats.", "note": "This is one small glass. Its step scatters from glass to glass by 0.6 to 1.2 V, depending on the layer, so only the mean of many is a prediction. A state's shares are as the DFT code divides it among the atoms, and another division would give other shares.", "zero_of_the_shifts": "The blank only adds HfO₂ to HfO₂, which should shift nothing, yet its vacuum step lies 0.26 ± 0.05 V from that of the stack with no layer, for an unknown cause. So the zero of these shifts is unsure by about that much, and those from the blank were mostly more negative than the measured ones.", "threshold_shift_of_all_cells_V": {"mean": 0.003, "standard_error": 0.065, "cells": 126, "mean_from_the_stack_with_no_layer": 0.259}, "r2SCAN": {"vacuum_step_hafnia_less_silica_eV": 0.25, "slab_gap_eV": 2.846, "highest_filled_state_shares": {"O": 0.96, "Si": 0.0, "Hf": 0.04, "Ti": 0.0, "Ga": 0.0}, "lowest_empty_state_shares": {"O": 0.2, "Si": 0.0, "Hf": 0.04, "Ti": 0.76, "Ga": 0.01}, "threshold_shift_V": -1.843, "largest_force_left_eV_per_angstrom": 0.119, "dopants": {"Ga": {"effective_coordination_number": 4.48, "oxygen_bond_angstrom": 1.89, "share_of_its_oxygens_on_Si": 0.5, "share_of_its_oxygens_on_Hf": 0.5}, "Ti": {"effective_coordination_number": 4.11, "oxygen_bond_angstrom": 1.847, "share_of_its_oxygens_on_Si": 0.18, "share_of_its_oxygens_on_Hf": 0.64}}, "Si_O_Si_bridges": 41, "oxygens_on_one_Si": 14, "O_O_bonds": 0}, "structure_from_the_learned_potentials": {"cell_angstrom": [10.5, 10.5, 29.0], "elements": "O O O Si O O Si O O Si Si Si O O Si Si O Si O Si O Si Si Si O O Si O Si O O O Si Si O O Si O O Si O O Si O O O O O O O O O O Si O Si Si O O Si O O O O O O O O Si O O O O O O O Hf Hf Hf Hf Hf Hf O Hf O Hf O O O O Hf O Hf O O O Hf O O Hf O O O O O O Hf Hf O O O O Hf Hf O O O O O O O O O O Hf O O O O O Hf Hf Hf Hf O Hf O Hf O O O O O Hf Ti Ti Ti O O O O O O O Ga Ga O O O O Ti O O O Ti O Ti", "tags": "10010000100000111011110111110010001010000100001011110011000110000111010121122221211111121222112222112211111121212121211121222121221122221212122111111111111111111111111", "positions_angstrom": [[2.864, 0.848, 14.561], [1.394, 6.51, 7.522], [8.62, 4.161, 5.265], [0.931, 6.835, 10.995], [8.257, 10.079, 8.804], [5.277, 7.773, 5.737], [3.845, 8.242, 6.305], [9.301, 0.424, 6.703], [4.654, 8.452, 10.184], [4.896, 7.31, 9.015], [1.675, 0.043, 8.89], [8.517, 4.153, 8.393], [9.757, 8.275, 7.436], [2.667, 0.768, 7.853], [8.042, 10.222, 10.38], [6.989, 3.925, 10.901], [3.602, 8.916, 15.59], [6.628, 7.547, 6.591], [4.281, 5.935, 9.583], [3.524, 2.54, 11.251], [3.875, 2.029, 9.777], [9.335, 10.484, 12.353], [4.367, 3.67, 6.308], [3.301, 8.999, 10.923], [8.8, 1.016, 11.15], [0.099, 6.924, 12.347], [7.3, 6.555, 14.781], [2.146, 7.899, 10.929], [2.022, 5.938, 6.14], [6.277, 7.185, 8.158], [8.779, 9.192, 11.469], [3.202, 4.806, 6.173], [3.911, 0.792, 6.843], [8.727, 9.536, 7.354], [6.296, 2.827, 9.882], [3.847, 7.892, 7.908], [8.583, 1.113, 15.145], [3.892, 2.138, 5.885], [4.679, 3.568, 7.897], [0.535, 7.675, 8.243], [0.061, 2.708, 6.434], [7.066, 2.971, 12.311], [7.195, 4.681, 5.935], [7.486, 8.92, 6.523], [1.434, 8.998, 8.487], [0.747, 5.16, 5.423], [1.069, 7.904, 15.068], [3.81, 9.864, 6.062], [0.029, 7.079, 9.668], [6.493, 10.384, 10.809], [6.35, 5.285, 11.512], [7.351, 0.856, 16.179], [7.202, 4.192, 7.473], [10.064, 4.243, 6.084], [7.948, 5.092, 14.345], [3.444, 5.544, 10.926], [5.148, 2.332, 8.825], [7.341, 6.294, 5.874], [0.371, 0.977, 8.689], [5.463, 5.911, 12.75], [2.442, 10.344, 10.333], [2.702, 7.331, 5.55], [9.688, 4.899, 7.536], [8.979, 2.593, 8.51], [5.714, 4.137, 5.457], [3.925, 4.076, 11.326], [4.067, 6.456, 12.142], [8.196, 4.523, 9.959], [9.943, 1.676, 7.558], [1.834, 5.472, 10.827], [5.21, 1.019, 7.839], [2.05, 2.202, 11.768], [10.1, 0.834, 23.735], [7.478, 3.502, 17.624], [10.267, 9.719, 20.078], [1.351, 3.227, 21.719], [3.104, 4.644, 22.2], [1.351, 1.982, 23.307], [8.357, 7.226, 23.31], [10.278, 5.621, 18.461], [6.603, 4.646, 22.2], [6.28, 0.965, 12.436], [9.902, 0.575, 15.834], [8.541, 8.536, 19.578], [1.301, 1.183, 17.742], [2.221, 0.51, 12.782], [5.702, 0.085, 14.051], [8.362, 8.476, 21.728], [6.308, 7.026, 13.55], [1.353, 5.755, 21.92], [10.104, 9.891, 22.213], [1.354, 8.476, 21.727], [3.178, 0.29, 18.261], [6.364, 6.184, 16.073], [10.107, 8.523, 23.69], [3.102, 8.525, 23.683], [8.352, 1.98, 23.305], [3.101, 3.277, 23.675], [2.782, 3.443, 15.968], [6.818, 5.516, 17.981], [10.102, 3.276, 23.68], [4.852, 0.506, 21.916], [1.423, 6.916, 17.923], [6.69, 9.339, 20.053], [3.294, 2.181, 18.872], [8.605, 7.502, 14.767], [4.902, 8.396, 19.6], [3.208, 5.835, 18.537], [4.854, 5.759, 21.912], [0.112, 5.3, 14.698], [6.6, 3.276, 23.671], [3.43, 4.638, 20.119], [3.1, 9.893, 22.209], [4.324, 4.581, 15.778], [3.107, 6.082, 23.728], [5.198, 6.647, 18.674], [8.354, 0.503, 21.921], [8.54, 2.716, 14.769], [9.609, 4.275, 19.765], [3.052, 9.857, 20.062], [3.102, 0.836, 23.731], [10.477, 3.288, 16.712], [1.35, 0.504, 21.922], [4.85, 3.232, 21.717], [6.602, 9.894, 22.209], [3.054, 7.33, 19.845], [6.604, 6.082, 23.728], [8.332, 0.42, 13.613], [8.358, 3.227, 21.719], [8.355, 5.756, 21.916], [8.15, 2.912, 19.527], [4.755, 3.212, 19.644], [4.851, 1.982, 23.301], [4.855, 7.229, 23.307], [10.103, 6.081, 23.733], [10.104, 4.642, 22.205], [3.362, 6.268, 16.405], [1.354, 7.228, 23.311], [8.919, 5.523, 17.003], [6.605, 8.524, 23.68], [1.768, 9.295, 17.701], [4.853, 8.481, 21.724], [6.6, 0.836, 23.729], [1.318, 8.385, 19.566], [6.296, 2.005, 17.083], [1.595, 2.994, 17.31], [2.277, 7.926, 16.362], [4.619, 9.422, 18.023], [9.074, 1.384, 18.672], [1.551, 4.503, 18.38], [4.583, 1.086, 16.737], [5.166, 4.713, 13.819], [3.543, 9.558, 12.398], [0.34, 10.407, 12.808], [6.898, 3.622, 14.126], [9.37, 4.286, 15.633], [4.483, 1.713, 12.273], [5.833, 3.089, 15.537], [7.852, 6.8, 18.979], [9.205, 9.2, 17.803], [10.299, 6.922, 14.184], [6.19, 1.836, 18.974], [4.816, 4.31, 17.765], [6.594, 4.345, 19.967], [10.074, 0.271, 17.685], [10.228, 7.132, 19.794], [4.318, 0.023, 15.23]]}, "structure_after_r2SCAN": {"cell_angstrom": [10.5, 10.5, 29.0], "elements": "O O O Si O O Si O O Si Si Si O O Si Si O Si O Si O Si Si Si O O Si O Si O O O Si Si O O Si O O Si O O Si O O O O O O O O O O Si O Si Si O O Si O O O O O O O O Si O O O O O O O Hf Hf Hf Hf Hf Hf O Hf O Hf O O O O Hf O Hf O O O Hf O O Hf O O O O O O Hf Hf O O O O Hf Hf O O O O O O O O O O Hf O O O O O Hf Hf Hf Hf O Hf O Hf O O O O O Hf Ti Ti Ti O O O O O O O Ga Ga O O O O Ti O O O Ti O Ti", "tags": "10010000100000111011110111110010001010000100001011110011000110000111010121122221211111121222112222112211111121212121211121222121221122221212122111111111111111111111111", "positions_angstrom": [[3.079, 0.836, 14.608], [1.394, 6.51, 7.522], [8.62, 4.161, 5.265], [1.077, 6.89, 11.008], [8.257, 10.079, 8.804], [5.277, 7.773, 5.737], [3.845, 8.242, 6.305], [9.301, 0.424, 6.703], [4.76, 8.514, 10.126], [4.896, 7.31, 9.015], [1.675, 0.043, 8.89], [8.517, 4.153, 8.393], [9.757, 8.275, 7.436], [2.667, 0.768, 7.853], [8.106, 10.171, 10.392], [7.072, 3.916, 10.869], [3.964, 8.974, 15.676], [6.628, 7.547, 6.591], [4.301, 5.962, 9.646], [3.644, 2.552, 11.312], [3.898, 2.062, 9.803], [9.496, 10.373, 12.315], [4.367, 3.67, 6.308], [3.408, 9.055, 10.867], [8.882, 0.947, 11.17], [0.332, 7.177, 12.383], [7.683, 6.453, 14.737], [2.353, 7.863, 10.804], [2.022, 5.938, 6.14], [6.277, 7.185, 8.158], [8.902, 9.116, 11.397], [3.202, 4.806, 6.173], [3.911, 0.792, 6.843], [8.727, 9.536, 7.354], [6.338, 2.838, 9.846], [3.847, 7.892, 7.908], [9.007, 1.011, 15.108], [3.892, 2.138, 5.885], [4.679, 3.568, 7.897], [0.535, 7.675, 8.243], [0.061, 2.708, 6.434], [7.274, 2.964, 12.239], [7.195, 4.681, 5.935], [7.486, 8.92, 6.523], [1.434, 8.998, 8.487], [0.747, 5.16, 5.423], [1.485, 7.821, 15.202], [3.81, 9.864, 6.062], [0.125, 7.067, 9.696], [6.573, 10.343, 10.842], [6.465, 5.294, 11.45], [7.811, 0.769, 16.176], [7.202, 4.192, 7.473], [10.064, 4.243, 6.084], [8.356, 5.032, 14.207], [3.55, 5.573, 11.049], [5.148, 2.332, 8.825], [7.341, 6.294, 5.874], [0.371, 0.977, 8.689], [5.706, 5.899, 12.768], [2.485, 10.353, 10.302], [2.702, 7.331, 5.55], [9.688, 4.899, 7.536], [8.979, 2.593, 8.51], [5.714, 4.137, 5.457], [4.033, 4.088, 11.392], [4.268, 6.453, 12.244], [8.27, 4.535, 9.943], [9.943, 1.676, 7.558], [1.93, 5.489, 10.996], [5.21, 1.019, 7.839], [2.194, 2.187, 11.872], [10.759, 0.628, 23.748], [8.052, 3.345, 17.574], [10.872, 9.524, 20.115], [2.01, 3.021, 21.732], [3.762, 4.439, 22.214], [2.01, 1.776, 23.32], [9.015, 7.021, 23.324], [10.761, 5.55, 18.444], [7.262, 4.44, 22.213], [6.468, 0.98, 12.431], [10.35, 0.424, 15.734], [9.188, 8.367, 19.591], [2.028, 1.166, 17.558], [2.37, 0.495, 12.864], [5.937, 0.108, 14.043], [9.021, 8.27, 21.741], [6.63, 6.964, 13.564], [2.011, 5.549, 21.933], [10.762, 9.685, 22.226], [2.013, 8.27, 21.74], [3.74, 0.13, 18.326], [6.837, 5.978, 16.06], [10.766, 8.317, 23.703], [3.761, 8.319, 23.696], [9.011, 1.774, 23.318], [3.759, 3.071, 23.689], [3.344, 3.443, 15.737], [7.42, 5.335, 17.999], [10.76, 3.07, 23.694], [5.51, 0.3, 21.93], [1.972, 6.787, 17.973], [7.32, 9.086, 20.032], [4.063, 1.682, 19.425], [8.954, 7.44, 14.797], [5.482, 8.208, 19.602], [3.755, 5.613, 18.544], [5.513, 5.553, 21.925], [0.509, 5.301, 14.465], [7.259, 3.07, 23.684], [3.985, 4.399, 20.092], [3.759, 9.687, 22.223], [4.895, 4.554, 15.781], [3.766, 5.876, 23.742], [5.819, 6.44, 18.682], [9.013, 0.297, 21.934], [8.957, 2.6, 14.635], [10.2, 4.09, 19.64], [3.662, 9.549, 20.088], [3.761, 0.63, 23.745], [11.016, 3.059, 16.216], [2.009, 0.298, 21.935], [5.508, 3.027, 21.73], [7.26, 9.688, 22.222], [3.664, 7.075, 19.847], [7.263, 5.877, 23.741], [8.593, 0.284, 13.631], [9.017, 3.021, 21.732], [9.014, 5.55, 21.93], [8.794, 2.702, 19.5], [5.383, 3.021, 19.693], [5.509, 1.776, 23.314], [5.514, 7.023, 23.32], [10.762, 5.875, 23.746], [10.762, 4.436, 22.218], [3.911, 6.229, 16.442], [2.013, 7.022, 23.325], [9.5, 5.33, 16.886], [7.264, 8.319, 23.694], [2.182, 9.223, 17.792], [5.512, 8.275, 21.738], [7.258, 0.63, 23.743], [1.936, 8.199, 19.645], [6.801, 1.945, 17.085], [2.065, 2.923, 16.946], [2.748, 7.83, 16.453], [5.168, 9.253, 18.034], [9.827, 1.272, 18.562], [2.042, 4.336, 18.142], [4.998, 1.062, 16.798], [5.532, 4.662, 13.802], [3.658, 9.571, 12.356], [0.52, 10.307, 12.701], [7.332, 3.546, 14.07], [9.85, 4.216, 15.432], [4.675, 1.713, 12.245], [6.321, 2.989, 15.478], [8.637, 6.581, 18.853], [9.822, 9.091, 17.804], [10.676, 6.97, 14.22], [6.87, 1.68, 18.948], [5.351, 4.065, 17.76], [7.259, 4.172, 19.948], [10.763, 0.102, 17.569], [10.832, 6.956, 19.885], [4.598, 0.093, 15.267]]}, "run_times": ["melt and quench of 2 cells with the learned potential PET-MAD, 64 runs (167 atoms): 2,525 to 5,817 s each on 4 vCPUs (AMD EPYC, Intel Xeon).", "r²SCAN relaxation, 128 runs (167 atoms): 104 to 1,191 s each on 16 vCPUs (AMD EPYC, Intel Xeon).", "HSE06 single point, 4 runs (167 atoms): 773 to 1,158 s each on 16 vCPUs (Intel Xeon)."]}